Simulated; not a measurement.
{"formula": "GdO2", "space_group": "C2/m", "property": "lattice thermal conductivity", "of": {"temperature_K": 300}, "method": {"name": "the phonons' Boltzmann equation with three-phonon, four-phonon and isotope scattering but none by spins, and wave-like tunnelling between branches, on forces from r²SCAN", "program": "The DFT code, phono3py 4.13 and FourPhonon 1.3, with our own scripts for the force constants", "known_error": "In our test of r²SCAN near 300 K on 44 crystals that are bonded in three dimensions, it lay typically 13% above single crystals' measured values and 50% above polycrystals', and one in ten was off by a factor of 2. None of those was a metal or a magnet, or held hydrogen."}, "notes": ["The conductivity is a mean over directions, for the perfect lattice as it is at 0 K, whether or not that survives to this temperature.", "The force constants were fitted to the forces in 244 randomly displaced supercells, with Born charges found by perturbation theory with PBEsol, on the crystal as relaxed in that.", "The forces are those of the antiferromagnetic state that was calculated, at 0 K. Heat that the spins carry is left out, and so is their scattering of phonons. That scattering would lower the lattice's part, above all where the spins are disordered. In our test at 300 K, MnF₂, MnO and MnTe, and NiO and Fe₂O₃ with a U, came out at 0.7 to 1.4 times their measured conductivities, but Cr₂O₃ at 3.4 times.", "The strongest bonds set the cubic forces' share, which says little of a loosely held atom.", "The carriers' medians are weighted by the heat that each mode carries, and that of the free path needn't be the product of the other two. These medians follow whichever modes still carry the heat, so more scattering can raise them.", "Branches are counted from the lowest at each wavevector.", "The phonons' mesh has 2,106 wavevectors, and a listed mode's share of the heat is that of all its equivalent wavevectors together. The modes nearest Γ also stand for the longer waves that the mesh misses, so their shares, and those of the lowest frequencies, depend on the mesh.", "Tunnelling between branches is in the conductivity, and is left out of the shares of the heat and of the medians.", "The grains' walls are taken to scatter every phonon. The values by axis within one grain have the bulk crystal's tunnelling.", "The heat capacity and the diffusivity too are the vibrations' alone.", "Wavevectors q are in the reciprocal axes of the conventional cell.", "The remaining notes are on the crystal's structure and ground state.", "The gap in r²SCAN is typically 20 to 30% too narrow, by our tests.", "r²SCAN can choose the wrong magnetic order, or give one to a crystal that really has none."], "values": {"conductivity_W_per_m_K": 12, "conductivity_by_axis_W_per_m_K": {"a": 13, "b": 13, "c": 10}, "principal_conductivities_W_per_m_K": [9.8, 13, 14], "isotopically_pure_conductivity_W_per_m_K": 12, "conductivity_in_100_nm_grains_W_per_m_K": 7.3, "conductivity_by_axis_within_one_100_nm_grain_W_per_m_K": {"a": 8.3, "b": 7.7, "c": 5.8}, "frequency_below_which_heat_is_carried_in_100_nm_grains_cm-1": {"50%": 94, "90%": 199}, "percent_of_heat_by_the_lowest_three_branches_in_100_nm_grains": 65, "lattice_thermal_diffusivity_mm2_per_s": 4.8, "isochoric_heat_capacity_MJ_per_m3_K": 2.5, "heat_carriers": {"median_free_path_nm": 40, "median_speed_km_per_s": 2.8, "median_lifetime_ps": 13, "percent_of_heat_capacity_that_carries_half_the_heat": 1.5}, "frequency_below_which_heat_is_carried_cm-1": {"50%": 68, "90%": 158}, "percent_of_heat_by_frequency_cm-1": {"0 to 50": 38, "50 to 100": 31, "100 to 150": 19, "150 to 200": 5, "200 to 250": 1, "250 to 300": 1, "over 300": 4}, "percent_of_heat_by_branch": {"1": 25, "2": 28, "3": 24, "4": 8, "5": 7, "6": 2, "7 to 18": 6}, "modes_that_carry_the_most_heat": [{"branch": 2, "at": "q = (0, 1/13, 0)", "equivalent_wavevectors": 2, "frequency_cm-1": 22, "speed_km_per_s": 3.3, "lifetime_ps": 290, "percent_of_heat": 2.7}, {"branch": 3, "at": "q = (0, 1/13, 1/9)", "equivalent_wavevectors": 4, "frequency_cm-1": 49, "speed_km_per_s": 5.4, "lifetime_ps": 54, "percent_of_heat": 2.1}, {"branch": 1, "at": "q = (0, 0, 1/9)", "equivalent_wavevectors": 2, "frequency_cm-1": 18, "speed_km_per_s": 3.1, "lifetime_ps": 300, "percent_of_heat": 2.1}, {"branch": 1, "at": "q = (1/9, 0, 0)", "equivalent_wavevectors": 2, "frequency_cm-1": 18, "speed_km_per_s": 3.3, "lifetime_ps": 270, "percent_of_heat": 2.0}, {"branch": 3, "at": "q = (0, 1/13, 0)", "equivalent_wavevectors": 2, "frequency_cm-1": 35, "speed_km_per_s": 5.3, "lifetime_ps": 79, "percent_of_heat": 1.9}, {"branch": 3, "at": "q = (0, 0, 1/9)", "equivalent_wavevectors": 2, "frequency_cm-1": 31, "speed_km_per_s": 5.3, "lifetime_ps": 85, "percent_of_heat": 1.8}, {"branch": 3, "at": "q = (1/9, 0, 0)", "equivalent_wavevectors": 2, "frequency_cm-1": 28, "speed_km_per_s": 5.0, "lifetime_ps": 99, "percent_of_heat": 1.7}, {"branch": 3, "at": "q = (1/9, 1/13, 0)", "equivalent_wavevectors": 4, "frequency_cm-1": 49, "speed_km_per_s": 5.6, "lifetime_ps": 38, "percent_of_heat": 1.6}], "heat_capacity_weighted_anharmonic_linewidth_percent_of_frequency": 1.6, "cubic_forces_at_classical_thermal_displacements_percent_of_harmonic": 18, "four_phonon_percent_of_heat_carrying_phonons_scattering": 6, "tunnelling_percent_of_conductivity": 1}, "structure": {"cell": {"a": 6.587, "b": 3.901, "c": 6.342, "beta": 97.88}, "sites": [["Gd", "4i", 0.1968, 0, 0.2301], ["O", "4i", 0.1507, 0, 0.8576], ["O", "4i", 0.4182, 0, 0.5698]], "relaxed_in": "r²SCAN", "starting_structure": "a guess, made by putting other elements into another crystal's structure, and relaxing or resizing it with learned potentials"}, "ground_state": {"method": "r²SCAN", "program": "dft", "energy_above_hull_meV_per_atom": 0, "magnetic_order": "antiferromagnetic"}, "notes_on_the_results": {"notes": ["The direction of the lowest principal value lies 15° from c.", "The conductivity would be 6% higher without four-phonon scattering, and 1% lower in the relaxation-time approximation.", "Our own correction for the longest sound waves, which phono3py's mesh samples poorly, gives 11% of the conductivity.", "By the fitted force constants, the lowest optical mode at Γ is 100 cm⁻¹, moving the atoms mostly along a, with 98% of its kinetic energy on Gd; and the lowest mode of the waves that double the cell, at q = (0, 0, 1/2), is 58 cm⁻¹, moving the atoms mostly along b, with 90% of its kinetic energy on Gd.", "A separate calculation of its harmonic spectrum, by frozen waves, found no imaginary mode at its own wavevectors."]}, "run_times": {"this_property": ["Drawing of randomly displaced supercells: 2 s on 4 vCPUs (AMD EPYC).", "r²SCAN single point, 236 runs (spin-polarised): from 10 s (18 atoms, 2×2×2 k-mesh) to 37 s (24 atoms, 16 k-points) on 4 vCPUs (AMD EPYC), summing to 89 min.", "r²SCAN single point, 12 runs (30 atoms, spin-polarised): from 13 s to 20 s (both of those: 16 k-points) on 16 vCPUs (AMD EPYC), summing to 3.4 min.", "PBEsol single point, 2 runs (6 atoms, spin-polarised): 7 s (108 k-points) and 13 s (500 k-points) on 4 vCPUs (AMD EPYC).", "PBEsol relaxation (6 atoms, 108 k-points, spin-polarised, 7 steps): 16 s on 4 vCPUs (AMD EPYC).", "PBEsol single point with band energies, 3 runs (6 atoms, 500 k-points, spin-polarised): from 12 s (bands at 33 k-points) to 24 s (bands at 219 k-points) on 4 vCPUs (AMD EPYC), summing to 48 s.", "PBEsol DFPT permittivity and Born charges with their ground state (6 atoms, 108 k-points, spin-polarised): 35 s on 16 vCPUs (AMD EPYC).", "phono3py and FourPhonon, phonon Boltzmann transport with three-phonon scattering and randomly sampled four-phonon processes, after a fit of force constants to given forces (6 atoms, 2,106 three-phonon q-points): 6.0 min on 16 vCPUs (AMD EPYC).", "Together these used 8.7 vCPU-hours."]}}